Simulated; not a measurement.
{"formula": "Rb2PtBr4", "space_group": "I4/mmm", "property": "refractive index and optical absorption", "method": {"name": "r²SCAN+rVV10 by independent particles, moved to HSE06's gap, without excitons, local fields, phonons or spin–orbit coupling", "program": "dft", "known_error": "In our tests on 54 crystals with direct gaps over 1.2 eV, it missed the refractive index measured below the gap by 3% on average, while Abbe numbers were about a quarter too high, and absorption near the edge was often only half the measured."}, "notes": ["If p, d or f levels of Pt form a band edge, spin–orbit coupling mixes them, which can brighten a weak or forbidden transition, though not one that parity forbids, and can shrink the spread between polarisations.", "The onsets share the error of HSE06's gap. In our tests on nine compounds of Pd, Pt or Ir without moments, none an oxide, fluoride or chloride, HSE06 missed the measured gap by 0.3 eV on average, either way.", "Coordinates of k are in the reciprocal axes of the conventional cell.", "The remaining notes are on the crystal's structure and ground state.", "In our tests on compounds of Rh, Ir, Pd, Pt or Au with oxygen or a halogen, the gap in r²SCAN+rVV10 was typically 30 to 50% narrower than HSE06's, which may itself be too wide.", "With spin–orbit coupling a gap in r²SCAN+rVV10 is usually too narrow, so it needn't be nearer the real one than the gap without."], "caution": "Some of these results are doubtful; see the notes after them.", "structure": {"cell": {"a": 7.441, "c": 9.056}, "sites": [["Rb", "4d", 0, 0.5, 0.25], ["Pt", "2a", 0, 0, 0], ["Br", "8h", 0.233, 0.233, 0]], "relaxed_in": "r²SCAN+rVV10", "starting_structure": "a calculated one from the Alexandria database"}, "values": {"refractive_index_at_long_wavelengths": 1.79, "electronic_permittivity": 3.21, "refractive_index_at_589_nm": 1.84, "refractive_index_at_589_nm_by_polarisation": {"across c": 1.91, "along c": 1.68}, "birefringence_at_long_wavelengths": 0.207, "birefringence_at_589_nm": 0.237, "abbe_number": 25, "onset_of_direct_absorption_at_1_per_μm_eV": 4.44, "onset_above_band_gap_eV": 1.4, "onset_of_direct_absorption_at_10_per_μm_eV": 4.77, "direct_absorption_at_589_nm_per_μm": 0, "efficiency_of_an_ideal_solar_cell_0.5_μm_thick_by_direct_absorption_percent": 0.5}, "ground_state": {"method": "r²SCAN+rVV10", "program": "dft", "energy_above_hull_meV_per_atom": 48, "magnetic_order": "none"}, "notes_on_the_results": {"notes": ["Every transition is moved up by 1.10 eV, which makes the least direct gap 3.06 eV, as in HSE06. That is also its band gap, to within 0.02 eV.", "The transition across r²SCAN+rVV10's least direct gap, at the zone-boundary point k = (0.5, 0.5, 0), is forbidden or nearly so: its Kane energy 2|p|²/m is under 0.01 eV. The first transition at that point whose mean Kane energy is 1 eV or more lies 2.68 eV higher.", "Direct absorption that is under 1 per μm, but can still matter in a thick piece, begins at the least direct gap of 3.06 eV.", "Some polarisation reaches 1 per μm at 3.64 eV, and each has done so by 4.22 eV. But they don't all reach it at once until 5.44 eV. By axis, it is first reached at 4.21 eV across c and 3.64 eV along c.", "Up to 10 eV, the mean ε₂, smoothed by 0.1 eV, has peaks of 2.2 at 4.9 eV and 3.9 at 6.2 eV.", "Sunlight (AM1.5G) offers 1.7 mA/cm² above the band gap of 3.04 eV, of which a film 500 nm thick on a mirror, with no reflection at its front, absorbs 0.2. With only the radiative loss of a perfect absorber with that gap, a film's efficiency would be 0.5%.", "Spin–orbit coupling, which is left out, narrows the least direct gap by 0.21 eV, and may move the onsets by as much."]}, "run_times": {"this_property": ["HSE06 single point with band energies (7 atoms, 45 k-points, bands at 4 k-points): 7 s on 16 vCPUs (AMD EPYC).", "r²SCAN+rVV10 single point with independent-particle optics (7 atoms, 75 k-points, 81 bands, k·p interpolation between the k-points): 49 s on 4 vCPUs (Intel Xeon).", "r²SCAN+rVV10 single point with independent-particle optics (7 atoms, 75 k-points, 1 k-point for the optics, 20 empty bands): 27 s on 4 vCPUs (Intel Xeon).", "Together these used 6.9 vCPU-minutes."]}}